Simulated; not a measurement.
{"formula": "TlCeSn2Br8", "space_group": "P2/m", "property": "Bader charges", "method": {"name": "r²SCAN+U (U = 1 eV on Ce), with Bader's analysis of the density", "program": "our DFT code", "known_error": "In our tests on over 100 crystals, our DFT code's and VASP's mean charges of an element differed by 0.01 e in the median, and by about 0.3 e at most, in perchlorates, where our DFT code's match a calculation with all the electrons."}, "notes": ["Sites are numbered by element in the order of the structure's list, and are given only where an element's atoms differ by 0.05 e or more.", "A Bader charge is not an oxidation state: in a salt it's usually smaller, and in an alloy it also counts how the atoms share the space.", "Our own script averages the atoms' charges, and gives any maximum of the density on a bond between two like atoms of a non-metal or metalloid to those atoms.", "The values leave out spin–orbit coupling.", "The remaining notes are on the crystal's structure and ground state.", "In our tests on UO₂, CeO₂ and CeF₃, the gap in r²SCAN+U was about 1 to 3 eV too narrow (against the measured gaps in Chen and Kaltsoyannis, J. Phys. Chem. C 126, 11426, 2022; Lukens et al., Chemical Science, 2023; and Itoh et al., Journal of Luminescence, 2009).", "r²SCAN+U can choose the wrong magnetic order, or give one to a crystal that really has none."], "caution": "The crystal's structure or ground state is in some doubt; see the notes after the results.", "values": {"mean_charges_e": {"Tl": 0.7, "Ce": 1.99, "Sn": 1.24, "Br": -0.65}, "charges_of_unlike_sites_e": {"Br1": -0.6, "Br2": -0.67, "Br3": -0.66}, "mean_basin_volumes_Å3": {"Tl": 32.5, "Ce": 21.4, "Sn": 24.8, "Br": 41.9}}, "structure": {"cell": {"a": 6.883, "b": 9.083, "c": 7.229, "beta": 90.95}, "sites": [["Tl", "1a", 0, 0, 0], ["Ce", "1b", 0, 0.5, 0], ["Sn", "2l", 0.5, 0.2443, 0.5], ["Br", "2m", 0.2708, 0, 0.6299], ["Br", "2n", 0.2412, 0.5, 0.6675], ["Br", "4o", 0.2546, 0.2727, 0.1574]], "relaxed_in": "r²SCAN+U (U = 1 eV on Ce)", "starting_structure": "a calculated one from the Alexandria database"}, "ground_state": {"method": "r²SCAN+U", "program": "our DFT code", "energy_above_hull_meV_per_atom": 56, "magnetic_order": "ferromagnetic", "kind_of_order_is_decided_in_this_method": false}, "notes_on_the_results": {"notes": ["The basins leave out 3% of the cell, where the density is under 0.001 electrons per bohr³.", "The remaining notes are on the crystal's structure and ground state.", "The magnetic order is undecided, since the lowest states are too close to rank with confidence."]}, "run_times": {"this_property": ["Our DFT code, r²SCAN+U single point with Bader charges (12 atoms, 96 k-points, spin-polarised): 48 s on 16 vCPUs (Intel Xeon)."]}}